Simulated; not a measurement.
{"formula": "Mn3RhTe8", "space_group": "R-3m", "property": "magnetic moments under pressure", "method": {"name": "r²SCAN+rVV10, from cells of slightly less and more volume with the shape and atoms relaxed, at 0 K", "program": "dft", "known_error": "In our tests of r²SCAN on three strongly magnetic metals, the net moment's fall with pressure was within 12% of the measured one in two of them, but three times too small in YFe₂, and in 29 crystals whose d ln m/d ln V was 1 or more, another meta-GGA found no magnetic order in half, and typically differed by a factor of two in the rest."}, "notes": ["Its molecules, chains or layers are only weakly bound to one another, so the modulus, and any slope per GPa, is rough.", "The values leave out spin–orbit coupling.", "The remaining notes are on the crystal's structure and ground state.", "r²SCAN+rVV10 can give a metal moments that are too large, or that the real one lacks, and can choose the wrong order."], "values": {"log_moment_slope_with_log_volume": 0.47, "hydrostatic_bulk_modulus_GPa": 30.8}, "structure": {"cell": {"a": 7.676, "c": 18.774}, "sites": [["Mn", "9d", 0.5, 0, 0.5], ["Rh", "3b", 0, 0, 0.5], ["Te", "6c", 0, 0, 0.2482], ["Te", "18h", 0.1643, 0.8357, 0.5805]], "relaxed_in": "r²SCAN+rVV10", "starting_structure": "a calculated one from the Alexandria database"}, "ground_state": {"method": "r²SCAN+rVV10", "program": "dft", "energy_above_hull_meV_per_atom": 36, "magnetic_order": "ferromagnetic"}, "notes_on_the_results": {"notes": ["With 2% less and more volume (steps of 0.02 in ln V), and the shape and atoms relaxed, in the same magnetic order, the pressure changes by +0.67 and −0.56 GPa, which is a bulk modulus of 30.8 GPa. Each 1% of volume changes a by 0.26% and c by 0.48%.", "The integral of the spin density's size, which is 1.12 μB per atom, changes by −0.93% when squeezed and by +0.95% when stretched, so d ln m/d ln V is 0.47. The net moment changes by +0.014 and −0.040 μB per formula unit."]}, "run_times": {"this_property": ["r²SCAN+rVV10 relaxation in a fixed cell, 7 runs (12 atoms, 7×7×7 k-mesh, spin-polarised): from 18 s (2 steps) to 31 s (4 steps) on 16 vCPUs, summing to 3.0 min."]}}